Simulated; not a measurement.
{"formula": "VFe14Si", "space_group": "Cmmm", "property": "plasma frequency and Fermi velocity", "method": {"name": "r²SCAN", "program": "The DFT code and BoltzTraP2 26.3.1", "known_error": "In our tests on 28 metals, its plasma frequencies missed the measured ones by 13% in the median and were mostly too high, most of all in the magnets Fe and FeSn, at 1.7 and 2.6 times the measured."}, "notes": ["BoltzTraP2 interpolated the bands from 1281 irreducible k-points. The sums over the Fermi surface are at 300 K, without spin–orbit coupling. The plasma frequency is Drude's, unscreened. All electrons are taken to have one mean free path λ, which isn't calculated. Correlations that make electrons heavier are left out.", "These are the figures of the magnetic order that is given, and can change much with that order.", "The remaining notes are on the crystal's structure and ground state.", "r²SCAN puts the magnetic metals Cr, Fe and Co too low in energy beside many of their compounds, so one that has been made can seem unstable, most of all where that element is among its competing phases.", "r²SCAN can give a metal moments that are too large, or that the real one lacks, and can choose the wrong order."], "structure": {"cell": {"a": 5.765, "b": 8.061, "c": 8.065}, "sites": [["V", "2a", 0, 0, 0], ["Fe", "2c", 0.5, 0, 0.5], ["Fe", "2d", 0, 0, 0.5], ["Fe", "4e", 0.25, 0.25, 0], ["Fe", "4f", 0.25, 0.25, 0.5], ["Fe", "8n", 0, 0.2534, 0.248], ["Fe", "8o", 0.2489, 0, 0.2518], ["Si", "2b", 0.5, 0, 0]], "relaxed_in": "r²SCAN", "starting_structure": "a calculated one from the Alexandria database"}, "values": {"plasma_frequency_eV": 3.66, "rms_fermi_velocity_1e5_m_per_s": 3.32, "resistivity_times_mean_free_path_1e-16_ohm_m2": 14.6, "lowest_plasma_frequency_eV": 3.48, "highest_plasma_frequency_eV": 3.8, "resistivity_times_mean_free_path_along_best_axis_1e-16_ohm_m2": 14.1, "resistivity_times_mean_free_path_along_worst_axis_1e-16_ohm_m2": 15.0, "spin_polarisation_of_current_percent": 46}, "ground_state": {"method": "r²SCAN", "program": "dft", "energy_above_hull_meV_per_atom": 13, "magnetic_order": "ferrimagnetic"}, "notes_on_the_results": {"notes": ["The plasma frequency is 3.80 eV along b, 3.68 along a and 3.48 along c, with a root mean square of 3.66.", "The resistivity times λ is 14.1 × 10⁻¹⁶ Ω m² along a, 14.8 along c and 15.0 along b, with a harmonic mean of 14.6.", "The mean plasma frequency is 3.13 eV for the majority spin and 1.90 eV for the minority spin, which add in squares. In these sums the two spins have 0.17 and 0.38 states per eV and atom, with root-mean-square velocities of 5.12 and 2.07 × 10⁵ m/s. With one relaxation time, the current's spin polarisation is 46%, in favour of the majority spin."]}, "run_times": {"this_property": ["r²SCAN single point with band energies, 15 runs (16 atoms, 1,152 k-points, spin-polarised): from 48 s (bands at 78 k-points) to 2.0 min (bands at 257 k-points) on 16 vCPUs, summing to 18 min.", "BoltzTraP2, band interpolation and Boltzmann transport, 4 runs (16 atoms, 25 bands): from 6 s (78 irreducible k-points) to 17 s (1,281 irreducible k-points) on 4 vCPUs (Intel Xeon), summing to 40 s.", "Together these used 4.8 vCPU-hours."]}}